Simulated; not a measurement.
{"formula": "Ti4MoRu3", "space_group": "P4/mmm", "property": "optical response and colour of a metal", "method": {"name": "r²SCAN", "program": "dft", "known_error": "In our tests on 21 metals, its reflectance near 633 nm missed the measured one by 4 percentage points in the median, but by 19 to 28 in copper, TiN and AuAl₂, and in an earlier test by 38 in VN."}, "notes": ["The spectrum is that of independent particles, without local fields or spin–orbit coupling. The free electrons' damping isn't calculated, but taken as 0.1 eV. The transitions between bands are smeared by 0.1 eV, and their lifetimes, which would smooth peaks and dips, are left out.", "A reflectance is a flat surface's at normal incidence, and the colour is that of its mirror reflection in daylight. They and ε are means over polarisations. The film is free-standing and has that mean ε, and the sunlight is AM1.5G. The sphere is far smaller than the wavelength, and a value for a range is a mean over photon energy.", "The lowest plasmon is taken as the first energy at which ε₁ rises through zero with an ε₂ under 2, or under 5 if that zero is sharp. The strongest peak of energy loss can lie far higher. Over 8 eV ε₁ often grazes zero, so the plasmon can be many eV wide, and another zero could have counted. Its energy hasn't been tested against measurement."], "structure": {"cell": {"a": 3.076, "c": 12.458}, "sites": [["Ti", "2g", 0, 0, 0.1295], ["Ti", "2g", 0, 0, 0.3763], ["Mo", "1c", 0.5, 0.5, 0], ["Ru", "1d", 0.5, 0.5, 0.5], ["Ru", "2h", 0.5, 0.5, 0.255]], "relaxed_in": "r²SCAN", "starting_structure": "a calculated one from the Alexandria database"}, "values": {"unscreened_plasma_energy_of_free_electrons_eV": 5.08, "least_unscreened_plasma_energy_over_polarisations_eV": 4.13, "polarisation_of_plasmon_and_onset": "across c", "lowest_plasmon_eV": 10.93, "interband_onset_eV": null, "reflectance_percent": {"450 nm": 56, "550 nm": 60, "633 nm": 60, "650 nm": 59}, "permittivity_at_633_nm": {"ε1": 11, "ε2": 37}, "interband_ε2": {"0.5 eV": 50, "0.75 eV": 33, "1 eV": 15, "1.25 eV": 24, "1.5 eV": 29, "2 eV": 37, "3 eV": 27, "5 eV": 13}, "colour_CIELAB": {"L*": 81, "a*": 0, "b*": 2, "C*": 3}, "sunlight_absorbed_by_an_opaque_piece_percent": 41, "daylight_through_a_10_nm_film_percent": 13, "width_of_hyperbolic_range_eV": 0.0, "absorption_of_a_small_sphere_in_water_um2_per_um3": {"400 to 700 nm": 8.3, "700 to 1350 nm": 4.0}, "mean_interband_ε2_from_800_to_2500_nm": 28}, "ground_state": {"method": "r²SCAN", "program": "dft", "energy_above_hull_meV_per_atom": 32, "magnetic_order": "none"}, "notes_on_the_results": {"notes": ["The free electrons' plasma energy is 5.08 eV (5.5 across c and 4.1 along c). The plasmon is given for light polarised across c, where the crystal conducts best. That polarisation's ε₁ first rises through zero at 1.06 eV, but with an ε₂ of 19 that is too damped to count as a plasmon. The lowest zero that is sharp, or has little loss, is the plasmon at 10.93 eV.", "Up to 8 eV, the mean ε₂ of the transitions between bands has a local peak of 37 at 2.0 eV. For light polarised across c, the ε₂ of the transitions between bands is already over 1 at 0.3 eV, the lowest energy that is looked at, so no onset is given. A clear window, in which it stays under 1 just above the plasmon, is looked for only where the plasmon lies under 5 eV.", "Between 0.5 and 5 eV, a small sphere of it in water absorbs with its most prominent peak at 1.02 eV, where its cross-section for each volume is 5.3 μm² per μm³ and ε is −5.0 + 19i for the polarisation that absorbs most. By 5 eV that cross-section has risen further, to 33. The sphere's plasmon needs ε₁ near −3.5 and a small ε₂.", "From 3.04 eV to 3.30 eV, ε₁ is negative for one polarisation and positive for another, and that is the widest of several such stretches. But to count as hyperbolic it has to be larger in size than ε₂ in both, and no such range is 0.05 eV wide. Within that stretch it comes nearest at 3.16 eV, where ε is 1.3 + 24i across c and −0.67 + 26i along c."]}, "run_times": {"this_property": ["r²SCAN single point with independent-particle optics (8 atoms, 484 k-points, 242-point k-mesh for the optics, 133 bands, k·p interpolation between the k-points): 1.7 min on 4 vCPUs (AMD EPYC)."]}}